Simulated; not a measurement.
{"formula": "InAl2Sb3", "space_group": "Cc", "property": "Seebeck coefficient against doping and temperature", "of": {"carriers": "holes"}, "method": {"name": "Boltzmann equation at a constant relaxation time, on r²SCAN's bands with spin–orbit coupling and without rVV10", "program": "The DFT code and BoltzTraP2 26.3.1"}, "notes": ["BoltzTraP2 interpolated the bands from 629 k-points that symmetry leaves distinct, and misses further points near the edges by about 2 meV.", "Each mass is that of one parabolic band with as many holes and the same conductivity or Seebeck coefficient.", "The values without an axis are for grains of all orientations side by side. In so low a symmetry the axes are the conductivity's principal ones, which are found anew at each doping and temperature.", "While one sign of carrier conducts, the coefficient depends on how the relaxation time changes with energy, and not on its length. The second set of values has scattering in proportion to the density of states, which in doped crystals missed measurements by more, nearly always falling short, and sometimes had the wrong sign.", "Doping only moves the Fermi level in the static crystal's bands, which is crude at 10²¹ per cm³. Phonon drag and polarons are left out, and whether the crystal can be so doped or so heated isn't calculated.", "The remaining notes are on the crystal's structure and ground state.", "The gap in r²SCAN+rVV10 is typically 20 to 30% too narrow, by our tests.", "With spin–orbit coupling a gap in r²SCAN+rVV10 is usually too narrow, so it needn't be nearer the real one than the gap without."], "caution": "Some of these results are doubtful; see the notes after them.", "structure": {"cell": {"a": 7.675, "b": 13.308, "c": 7.675, "beta": 109.31}, "sites": [["In", "4a", 0, 0.0856, 0], ["Al", "4a", 0.0003, 0.253, 0.5006], ["Al", "4a", 0.0006, 0.4171, 1.0001], ["Sb", "4a", 0.1111, 0.4177, 0.3686], ["Sb", "4a", 0.1311, 0.2583, 0.8701], ["Sb", "4a", 0.1344, 0.0909, 0.3869]], "relaxed_in": "r²SCAN+rVV10", "starting_structure": "a calculated one from the Alexandria database"}, "values": {"net_doping_per_cm3": [1e+18, 1e+19, 1e+20, 1e+21], "seebeck_coefficient_microvolt_per_K": {"300 K": [428, 236, 84, 29], "600 K": [525, 329, 154, 57], "900 K": [577, 392, 208, 81]}, "seebeck_coefficient_with_scattering_by_density_of_states_microvolt_per_K": {"300 K": [368, 183, 45, 9], "600 K": [461, 266, 95, 17], "900 K": [512, 320, 137, 26]}, "seebeck_coefficient_by_axis_microvolt_per_K": {"best conducting": {"300 K": [428, 236, 85, 31], "600 K": [526, 330, 155, 58], "900 K": [579, 393, 209, 82]}, "second": {"300 K": [427, 235, 84, 30], "600 K": [525, 329, 154, 59], "900 K": [577, 393, 210, 85]}, "third": {"300 K": [430, 237, 84, 27], "600 K": [525, 329, 153, 52], "900 K": [574, 390, 205, 75]}}, "conductivity_over_relaxation_time_1e18_per_ohm_m_s": {"300 K": [0.073, 0.72, 6.7, 49], "600 K": [0.067, 0.67, 6.3, 48], "900 K": [0.063, 0.62, 5.9, 46]}, "conductivity_over_relaxation_time_by_axis_1e18_per_ohm_m_s": {"best conducting": {"300 K": [0.075, 0.75, 6.9, 52], "600 K": [0.07, 0.69, 6.5, 51], "900 K": [0.065, 0.64, 6.1, 49]}, "second": {"300 K": [0.072, 0.72, 6.6, 49], "600 K": [0.067, 0.66, 6.2, 48], "900 K": [0.062, 0.61, 5.8, 47]}, "third": {"300 K": [0.071, 0.71, 6.5, 46], "600 K": [0.066, 0.65, 6.1, 45], "900 K": [0.061, 0.6, 5.7, 43]}}, "undoped_seebeck_coefficient_microvolt_per_K": {"600 K": -295, "900 K": -202}, "undoped_seebeck_coefficient_with_scattering_by_density_of_states_microvolt_per_K": {"600 K": 204, "900 K": 200}, "undoped_seebeck_coefficient_by_axis_microvolt_per_K": {"best conducting": {"600 K": -391, "900 K": -278}, "second": {"600 K": -310, "900 K": -210}, "third": {"600 K": -156, "900 K": -97}}, "undoped_conductivity_over_relaxation_time_1e18_per_ohm_m_s": {"600 K": 0.00013, "900 K": 0.011}, "undoped_conductivity_over_relaxation_time_by_axis_1e18_per_ohm_m_s": {"best conducting": {"600 K": 0.00015, "900 K": 0.012}, "second": {"600 K": 0.00013, "900 K": 0.01}, "third": {"600 K": 0.00012, "900 K": 0.0094}}, "undoped_carriers_of_each_sign_per_cm3": {"600 K": 780000000000000.0, "900 K": 6.9e+16}, "fermi_level_below_the_valence_band_top_eV": {"300 K": [-0.06, 0.01, 0.12, 0.43], "600 K": [-0.18, -0.06, 0.1, 0.42], "900 K": [-0.33, -0.15, 0.06, 0.41]}, "conductivity_mass_in_electron_masses": {"300 K": [0.39, 0.39, 0.42, 0.57], "600 K": [0.42, 0.42, 0.45, 0.59], "900 K": [0.46, 0.46, 0.48, 0.61]}, "seebeck_mass_in_electron_masses": {"300 K": [0.6, 0.6, 0.64, 0.98], "600 K": [0.64, 0.64, 0.68, 0.96], "900 K": [0.7, 0.7, 0.74, 0.94]}, "highest_power_factor_over_relaxation_time_1e10_W_per_m_K2_s": {"300 K": 5.1, "600 K": 16, "900 K": 32}, "doping_at_that_power_factor_per_cm3": {"300 K": 4e+19, "600 K": 6e+20, "900 K": 6e+20}, "seebeck_coefficient_at_that_power_factor_microvolt_per_K": {"300 K": 132, "600 K": 74, "900 K": 106}, "with_a_coefficient_of_at_least_100_microvolt_per_K": {"highest_power_factor_over_relaxation_time_1e10_W_per_m_K2_s": {"600 K": 16}, "doping_at_that_power_factor_per_cm3": {"600 K": 3e+20}, "seebeck_coefficient_at_that_power_factor_microvolt_per_K": {"600 K": 101}}, "gap_of_these_bands_eV": 1.14}, "ground_state": {"method": "r²SCAN+rVV10", "program": "dft", "energy_above_hull_meV_per_atom": 1, "magnetic_order": "none"}, "notes_on_the_results": {"notes": ["The undoped crystal's own electrons and holes change the coefficient by 10 μV/K or more up to 10¹⁸ per cm³ at 900 K, and the second set's often at heavier doping and lower temperature too. Those values hang on the gap, and on giving electrons and holes the same relaxation time. r²SCAN usually makes a gap too narrow. HSE06 gives these bands a gap of 1.39 eV.", "The bands have a gap of 1.14 eV, against a gap of 1.35 eV without spin–orbit coupling.", "Within 0.3 eV of their top, the valence bands have maxima at Γ (one valley, shared by 2 bands).", "The undoped values hang on the gap, and the coefficient above all on the assumption that electrons and holes have the same relaxation time. At 600 and 900 K the two sets disagree even in its sign, so the bands alone don't settle it. At 600 and 900 K they hold only for a perfect crystal, since a real one's defects can outnumber so few carriers. At 600 K the coefficient can be tens of μV/K off, since the sums count no state over 18 kT from the Fermi level. At 300 K the gap is too wide for the sums to give them.", "The highest power factor is sought among the dopings of 10¹⁷ to 10²¹ per cm³ that give the coefficient the carriers' own sign, and leave the Fermi level within 0.5 eV of the gap. At 600 K its coefficient is under 100 μV/K in size, so the carriers' own conduction of heat would leave a poor thermoelectric."], "on_the_method": {"known_error": "In our only tests with gaps over 1 eV in r²SCAN, on three oxides and TiCoSb, whose gaps reach 2.2 eV, it fell short of all 14 measured coefficients, typically by a third."}}, "run_times": {"this_property": ["r²SCAN single point, 2 runs (12 atoms): 11 s (3×3×3 k-mesh) and 29 s (5×5×5 k-mesh) on 4 vCPUs (AMD EPYC).", "r²SCAN single point with band energies (12 atoms, 3×3×3 k-mesh, bands at 72 k-points): 20 s on 16 vCPUs (AMD EPYC).", "r²SCAN single point with band energies, 2 runs (12 atoms, 3×3×3 k-mesh): 13 s (bands at 8 k-points) and 20 s (bands at 27 k-points) on 4 vCPUs (AMD EPYC).", "r²SCAN+SOC single point with band energies, 4 runs (12 atoms, 3×3×3 k-mesh): from 38 s (bands at 39 k-points) to 2.9 min (bands at 259 k-points) on 16 vCPUs (AMD EPYC), summing to 7.7 min.", "BoltzTraP2, band interpolation and Boltzmann transport (12 atoms, 22 bands, 629 irreducible k-points): 40 s on 4 vCPUs (AMD EPYC).", "BoltzTraP2, band interpolation and search for valleys (12 atoms, 22 bands, 629 irreducible k-points): 28 s on 4 vCPUs (AMD EPYC).", "Together these used 2.3 vCPU-hours."]}}